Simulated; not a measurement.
{"formula": "AgReO4", "space_group": "I4_1/a", "property": "refractive index and optical absorption", "method": {"name": "r²SCAN by independent particles, moved to HSE06's gap, without excitons, local fields, phonons or spin–orbit coupling", "program": "dft", "known_error": "In our tests on 54 crystals with direct gaps over 1.2 eV, it missed the refractive index measured below the gap by 3% on average, while Abbe numbers were about a quarter too high, and absorption near the edge was often only half the measured."}, "notes": ["If p, d or f levels of Re form a band edge, spin–orbit coupling mixes them, which can brighten a weak or forbidden transition, though not one that parity forbids.", "The onsets share the error of HSE06's gap. In our tests on 25 oxides of early transition metals to which it gave 2 to 4 eV, HSE06 missed the measured gap, mostly an edge of absorption, by 0.4 eV on average, and was usually too wide.", "Coordinates of k are in the reciprocal axes of the conventional cell.", "The remaining notes are on the crystal's structure and ground state.", "r²SCAN puts Cu's and Ag's filled d levels too high, so such a compound's gap is typically 0.8 to 1.5 eV too narrow, and can close."], "caution": "Some of these results are doubtful; see the notes after them.", "values": {"refractive_index_at_long_wavelengths": 2.18, "electronic_permittivity": 4.73, "refractive_index_at_589_nm": 2.26, "refractive_index_at_589_nm_by_polarisation": {"across c": 2.27, "along c": 2.23}, "birefringence_at_long_wavelengths": 0.034, "birefringence_at_589_nm": 0.045, "abbe_number": 19, "onset_of_direct_absorption_at_1_per_μm_eV": 3.75, "onset_above_band_gap_eV": 0.14, "onset_of_direct_absorption_at_10_per_μm_eV": 4.05, "direct_absorption_at_589_nm_per_μm": 0, "efficiency_of_an_ideal_solar_cell_0.5_μm_thick_by_direct_absorption_percent": 0.4}, "structure": {"origin_choice": 2, "cell": {"a": 5.366, "c": 11.583}, "sites": [["Ag", "4a", 0, 0.25, 0.125], ["Re", "4b", 0, 0.25, 0.625], ["O", "16f", 0.1361, 0.02, 0.7097]], "relaxed_in": "r²SCAN", "starting_structure": "a measured one from the Crystallography Open Database"}, "ground_state": {"method": "r²SCAN", "program": "dft", "energy_above_hull_meV_per_atom": 0, "magnetic_order": "none"}, "notes_on_the_results": {"notes": ["Every transition is moved up by 1.17 eV, which makes the least direct gap 3.74 eV, as in HSE06. The band gap in HSE06 is 3.61 eV, and without phonons nothing is absorbed between the two.", "The transition across r²SCAN's least direct gap, at a point near k = (0, 0, 0.67), is weak: its Kane energy 2|p|²/m is 0.26 eV, as a mean over polarisations (0.39 across c and 0.00 along c). That is summed over the 2 transitions within about 0.03 eV of the lowest. The first transition at that point whose mean Kane energy is 1 eV or more lies 2.51 eV higher.", "The polarisations' onsets lie close together: their spread, from where one reaches 1 per μm to where all do, is 0.07 eV.", "Up to 11 eV, the mean ε₂, smoothed, has 5 peaks, of which the lowest in energy and the most prominent are 7.2 at 4.9 eV, 6.4 at 7.2 eV, 4.3 at 8.8 eV and 5.5 at 9.9 eV.", "Spin–orbit coupling, which is left out, narrows the least direct gap by 0.08 eV, and may move the onsets by as much."]}, "run_times": {"this_property": ["HSE06 single point with band energies (12 atoms, 75 k-points, bands at 6 k-points): 17 s on 16 vCPUs (AMD EPYC).", "r²SCAN single point with independent-particle optics, 2 runs (12 atoms, 128 k-points): 13 s (1 k-point for the optics, 30 empty bands) and 2.0 min (47 empty bands) on 4 vCPUs (AMD EPYC).", "Together these used 13 vCPU-minutes."]}}